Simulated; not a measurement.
{"formula": "Mg2FePtO6", "space_group": "R3", "property": "Bader charges", "method": {"name": "r²SCAN+U (U = 2.5 eV on Fe), with Bader's analysis of the density", "program": "our DFT code", "known_error": "In our tests on over 100 crystals, our DFT code's and VASP's mean charges of an element differed by 0.01 e in the median, and by about 0.3 e at most, in perchlorates, where our DFT code's match a calculation with all the electrons."}, "notes": ["A Bader charge is not an oxidation state: in a salt it's usually smaller, and in an alloy it also counts how the atoms share the space.", "Our own script averages the atoms' charges, and gives any maximum of the density on a bond between two like atoms of a non-metal or metalloid to those atoms.", "Electrons between the atoms, as in an electride, count as an atom's unless the density has a maximum there.", "The values leave out spin–orbit coupling.", "The remaining notes are on the crystal's structure and ground state.", "r²SCAN+U can choose the wrong magnetic order, or give one to a crystal that really has none."], "caution": "The crystal's structure or ground state is in some doubt; see the notes after the results.", "structure": {"cell": {"a": 5.125, "c": 13.794}, "sites": [["Mg", "3a", 0, 0, 0], ["Mg", "3a", 0, 0, 0.2838], ["Fe", "3a", 0, 0, 0.488], ["Pt", "3a", 0, 0, 0.7968], ["O", "9b", 0.0207, 0.6503, 0.0579], ["O", "9b", 0.0319, 0.3575, 0.5527]], "relaxed_in": "r²SCAN+U (U = 2.5 eV on Fe)", "starting_structure": "a calculated one, made by putting other elements into a structure from the Materials Project or the Crystallography Open Database and relaxing it with the learned potential PET-OMat"}, "values": {"mean_charges_e": {"Mg": 1.76, "Fe": 1.94, "Pt": 1.74, "O": -1.2}, "mean_basin_volumes_Å3": {"Mg": 4.7, "Fe": 7.5, "Pt": 11.9, "O": 12.6}}, "ground_state": {"method": "r²SCAN+U", "program": "our DFT code", "energy_above_hull_meV_per_atom": 59, "magnetic_order": "ferromagnetic"}, "notes_on_the_results": {"notes": ["The remaining notes are on the crystal's structure and ground state.", "The Fe ions lie on a symmetry axis and, by a rough count from the net moment, may have their d level partly filled. Uniform strains that split it led to no clearly lower state, but no run started from a Jahn–Teller distortion that alternates from ion to ion. So r²SCAN+U could have missed a gap that needs such a distortion, or an order of the orbitals or charges.", "The crystal comes out as a metal with its U, which suits insulators: a U favours moments, and an order of charges or orbitals that would open a gap can be missed."]}, "run_times": {"this_property": ["Our DFT code, r²SCAN+U single point with Bader charges (10 atoms, 1,024 k-points, spin-polarised): 46 s on 16 vCPUs (AMD EPYC)."]}}